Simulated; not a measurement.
{"series": "BHN(CH3)2* → N(CH3)2* + BH*, on the clean faces of conductors", "what_changes": "the face", "about": "These values are gathered from the members' own records, and the series may have further members that aren't given here. A pair of members is compared in the methods that have both. The methods disagree on it if two put it in opposite orders, each by more than any stated margin, and it's otherwise too close to tell if one is within that margin. Signs are counted likewise. A percentage is null where the mean size is within the margin. Agreement between methods doesn't show that they're right.", "quantities": [{"quantity": "the reaction's energy, in eV", "methods_and_checks": ["Plane-wave PAW DFT. rev-vdW-DF2 made the structures and vibrations, from starts that learned potentials proposed, and r²SCAN+rVV10, optB88-vdW and RPBE are single points on those structures. optB88-vdW is close kin to rev-vdW-DF2, so their agreement shows little, and RPBE has no dispersion, so it binds large fragments too weakly. A star marks what is adsorbed. Each fragment is alone in its cell on a clean face, where a film that grows is crowded and rough. Energies are electronic, with no zero-point energy unless they say so. Against 9 binding energies of H, O and small molecules on Ru, Rh and Ir, derived from measurements, the mean absolute error was 0.33 eV (29% of the mean size) in rev-vdW-DF2, 0.49 (43%) in r²SCAN+rVV10, 0.33 (29%) in optB88-vdW and 0.29 (25%) in RPBE. In rev-vdW-DF2, all of them were too strong. RPBE's error is mostly that of NH₃ and two alkanes, which it binds too weakly or not at all. In rev-vdW-DF2, 7 differences between them of over 0.2 eV (0.61 on average) were 25% off, and 100% had the right sign. So rev-vdW-DF2 missed our pass mark (0.2 eV and 25%, with differences under 50% off and 85% right in sign). Trends between faces are barely tested. No measured case had a halogen, a precursor or a large ligand, or was on Mo or a compound."], "members": [{"member": "Mo(110)", "rev-vdW-DF2": 0.45, "r²SCAN+rVV10": 0.37, "optB88-vdW": 0.44, "RPBE": 0.57}, {"member": "Mo(111)", "rev-vdW-DF2": 0.09, "r²SCAN+rVV10": -0.01, "optB88-vdW": 0.06, "RPBE": 0.13}, {"member": "Mo(321)", "rev-vdW-DF2": -0.25, "r²SCAN+rVV10": -0.31, "optB88-vdW": -0.3, "RPBE": -0.42}, {"member": "W(110)", "rev-vdW-DF2": 0.34, "r²SCAN+rVV10": 0.3, "optB88-vdW": 0.32, "RPBE": 0.43}], "agreement": {"margin": 0.05, "all methods but RPBE": {"on_each_member's_sign": {"agree": 3, "disagree": 0, "too_close_to_tell": 1}, "on_each_pair's_order": {"agree": 6, "disagree": 0}}, "all methods": {"on_each_member's_sign": {"agree": 3, "disagree": 0, "too_close_to_tell": 1}, "on_each_pair's_order": {"agree": 6, "disagree": 0}}, "r²SCAN+rVV10 against rev-vdW-DF2": {"on_each_member's_sign": {"agree": 3, "disagree": 0, "too_close_to_tell": 1}, "on_each_pair's_order": {"agree": 6, "disagree": 0}, "mean_difference": -0.07, "mean_absolute_difference_as_percent_of_the_mean_size": 24.8, "mean_absolute_difference_in_changes_between_members_as_percent_of_their_mean_size": 8.5}, "optB88-vdW against rev-vdW-DF2": {"on_each_member's_sign": {"agree": 4, "disagree": 0}, "on_each_pair's_order": {"agree": 6, "disagree": 0}, "mean_difference": -0.0275, "mean_absolute_difference_as_percent_of_the_mean_size": 9.7, "mean_absolute_difference_in_changes_between_members_as_percent_of_their_mean_size": 5.5}, "RPBE against rev-vdW-DF2": {"on_each_member's_sign": {"agree": 4, "disagree": 0}, "on_each_pair's_order": {"agree": 6, "disagree": 0}, "mean_difference": 0.02, "mean_absolute_difference_as_percent_of_the_mean_size": 37.2, "mean_absolute_difference_in_changes_between_members_as_percent_of_their_mean_size": 39.1}}}, {"quantity": "the barrier, as the rise from the reactants to the highest of them, the top and the products, in eV", "methods_and_checks": ["Plane-wave PAW DFT. rev-vdW-DF2 made the structures and vibrations, from starts that learned potentials proposed, and r²SCAN+rVV10, optB88-vdW and RPBE are single points on those structures. optB88-vdW is close kin to rev-vdW-DF2, so their agreement shows little, and RPBE has no dispersion, so it binds large fragments too weakly. A star marks what is adsorbed. Each fragment is alone in its cell on a clean face, where a film that grows is crowded and rough. Energies are electronic, with no zero-point energy unless they say so. Against 15 barriers of small molecules on Ru, Rh, Ir and NiAl, derived from measurements (three are those of functionals that match molecular beams, one of them RPBE), the mean absolute error was 0.41 eV (46% of the mean size) in rev-vdW-DF2, 0.50 (55%) in r²SCAN+rVV10, 0.35 (39%) in optB88-vdW and 0.16 (18%) in RPBE. On average rev-vdW-DF2 put the 7 from the gas 0.56 eV (77%) too low, the 5 splittings on the surface 0.29 eV (31%) too low and the 3 recombinations 0.28 eV (22%) too high. In rev-vdW-DF2, 29 differences between them of over 0.2 eV (0.87 on average) were 58% off, and 86% had the right sign. So rev-vdW-DF2 missed our pass mark (0.2 eV and 25%, with differences under 50% off and 85% right in sign). RPBE met it. Trends between faces are barely tested. No measured case had a halogen, a precursor or a large ligand, or was on Mo or a silicide."], "members": [{"member": "Mo(110)", "rev-vdW-DF2": 1.36, "r²SCAN+rVV10": 1.4, "optB88-vdW": 1.34, "RPBE": 1.36}, {"member": "Mo(111)", "rev-vdW-DF2": 0.71, "r²SCAN+rVV10": 0.76, "optB88-vdW": 0.69, "RPBE": 0.61}, {"member": "Mo(321)", "rev-vdW-DF2": 0.88, "r²SCAN+rVV10": 0.91, "optB88-vdW": 0.86, "RPBE": 0.74}, {"member": "W(110)", "rev-vdW-DF2": 1.25, "r²SCAN+rVV10": 1.3, "optB88-vdW": 1.23, "RPBE": 1.26}], "agreement": {"margin": 0.05, "all methods but RPBE": {"on_each_member's_sign": {"agree": 4, "disagree": 0}, "on_each_pair's_order": {"agree": 6, "disagree": 0}}, "all methods": {"on_each_member's_sign": {"agree": 4, "disagree": 0}, "on_each_pair's_order": {"agree": 6, "disagree": 0}}, "r²SCAN+rVV10 against rev-vdW-DF2": {"on_each_member's_sign": {"agree": 4, "disagree": 0}, "on_each_pair's_order": {"agree": 6, "disagree": 0}, "mean_difference": 0.0425, "mean_absolute_difference_as_percent_of_the_mean_size": 4.0, "mean_absolute_difference_in_changes_between_members_as_percent_of_their_mean_size": 3.0}, "optB88-vdW against rev-vdW-DF2": {"on_each_member's_sign": {"agree": 4, "disagree": 0}, "on_each_pair's_order": {"agree": 6, "disagree": 0}, "mean_difference": -0.02, "mean_absolute_difference_as_percent_of_the_mean_size": 1.9, "mean_absolute_difference_in_changes_between_members_as_percent_of_their_mean_size": 0.0}, "RPBE against rev-vdW-DF2": {"on_each_member's_sign": {"agree": 4, "disagree": 0}, "on_each_pair's_order": {"agree": 6, "disagree": 0}, "mean_difference": -0.0575, "mean_absolute_difference_as_percent_of_the_mean_size": 6.0, "mean_absolute_difference_in_changes_between_members_as_percent_of_their_mean_size": 23.7}}}]}